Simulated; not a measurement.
{"series": "Ions by the loss of H from MHBr, in the gas", "what_changes": "the central atom, M", "about": "These values are gathered from the members' own records, and the series may have further members that aren't given here. A pair of members is compared in the methods that have both. The methods disagree on it if two put it in opposite orders, each by more than any stated margin, and it's otherwise too close to tell if one is within that margin. Signs are counted likewise. A percentage is null where the mean size is within the margin. Agreement between methods doesn't show that they're right.", "quantities": [{"quantity": "the threshold at 0 K of dissociative attachment, with the electron on what is lost, in eV", "methods_and_checks": ["A threshold is the least energy that an electron has to bring for the parts at rest, with no barrier or resonance calculated, and a negative one means that the step gives out energy. Single points in PySCF, in a triple-zeta basis with diffuse functions (quadruple zeta for CCSD(T)), on ωB97X-D3(BJ) structures, with a shared spin–orbit shift and, unless the value is vertical, zero-point energy. A member may never have been made. Each ion has the lowest form that any start reached. Other isomers weren't searched for, and may lie lower. Thresholds of attachment aren't checked against measurements."], "members": [{"member": "e⁻ + NiHBr → NiBr + H⁻", "ωB97M-V": 1.5, "PBE0-D3(BJ)": 1.73, "r²SCAN-D4": 1.97, "B2GP-PLYP-D3(BJ)": 1.27, "CCSD(T)": 1.59}, {"member": "e⁻ + ZnHBr → ZnBr + H⁻", "ωB97M-V": 2.6, "PBE0-D3(BJ)": 2.6, "r²SCAN-D4": 2.6, "B2GP-PLYP-D3(BJ)": 2.71, "CCSD(T)": 2.65}, {"member": "e⁻ + BHBr → BBr + H⁻", "ωB97M-V": 1.92, "PBE0-D3(BJ)": 2.36, "r²SCAN-D4": 2.38, "B2GP-PLYP-D3(BJ)": 2.34, "CCSD(T)": 1.94}, {"member": "e⁻ + AlHBr → AlBr + H⁻", "ωB97M-V": 0.6, "PBE0-D3(BJ)": 0.97, "r²SCAN-D4": 1.08, "B2GP-PLYP-D3(BJ)": 0.97, "CCSD(T)": 0.78}, {"member": "e⁻ + GaHBr → GaBr + H⁻", "ωB97M-V": 0.19, "PBE0-D3(BJ)": 0.41, "r²SCAN-D4": 0.47, "B2GP-PLYP-D3(BJ)": 0.42, "CCSD(T)": 0.24}, {"member": "e⁻ + InHBr → InBr + H⁻", "ωB97M-V": 0.08, "PBE0-D3(BJ)": 0.23, "r²SCAN-D4": 0.27, "B2GP-PLYP-D3(BJ)": 0.15, "CCSD(T)": 0.03}, {"member": "e⁻ + CHBr → CBr + H⁻", "note": "The methods disagree on the spin of CHBr: the triplet is lower in PBE0-D3(BJ), by up to 0.05 eV. The relaxed CHBr is taken as the singlet in every method. In the reference determinant of CCSD(T), CHBr is a mixture of spins (⟨S²⟩ is 0.43, against 0.00 for a pure singlet), which makes CCSD(T) less sure.", "ωB97M-V": 2.69, "PBE0-D3(BJ)": 2.71, "r²SCAN-D4": 2.74, "B2GP-PLYP-D3(BJ)": 2.81, "CCSD(T)": 2.65}, {"member": "e⁻ + SiHBr → SiBr + H⁻", "ωB97M-V": 2.35, "PBE0-D3(BJ)": 2.34, "r²SCAN-D4": 2.26, "B2GP-PLYP-D3(BJ)": 2.47, "CCSD(T)": 2.35}, {"member": "e⁻ + GeHBr → GeBr + H⁻", "ωB97M-V": 1.99, "PBE0-D3(BJ)": 2.07, "r²SCAN-D4": 2.02, "B2GP-PLYP-D3(BJ)": 2.17, "CCSD(T)": 2.05}, {"member": "e⁻ + SnHBr → SnBr + H⁻", "ωB97M-V": 1.73, "PBE0-D3(BJ)": 1.82, "r²SCAN-D4": 1.76, "B2GP-PLYP-D3(BJ)": 1.89, "CCSD(T)": 1.78}, {"member": "e⁻ + NHBr → NBr + H⁻", "ωB97M-V": 2.67, "PBE0-D3(BJ)": 2.76, "r²SCAN-D4": 2.62, "B2GP-PLYP-D3(BJ)": 2.83, "CCSD(T)": 2.68}, {"member": "e⁻ + PHBr → PBr + H⁻", "ωB97M-V": 2.32, "PBE0-D3(BJ)": 2.39, "r²SCAN-D4": 2.31, "B2GP-PLYP-D3(BJ)": 2.45, "CCSD(T)": 2.3}, {"member": "e⁻ + AsHBr → AsBr + H⁻", "ωB97M-V": 1.99, "PBE0-D3(BJ)": 2.1, "r²SCAN-D4": 2.05, "B2GP-PLYP-D3(BJ)": 2.15, "CCSD(T)": 2.0}, {"member": "e⁻ + SbHBr → SbBr + H⁻", "ωB97M-V": 1.75, "PBE0-D3(BJ)": 1.85, "r²SCAN-D4": 1.79, "B2GP-PLYP-D3(BJ)": 1.9, "CCSD(T)": 1.75}, {"member": "e⁻ + HOBr → BrO + H⁻", "ωB97M-V": 3.34, "PBE0-D3(BJ)": 3.35, "r²SCAN-D4": 3.19, "B2GP-PLYP-D3(BJ)": 3.58, "CCSD(T)": 3.41}, {"member": "e⁻ + SeHBr → SeBr + H⁻", "ωB97M-V": 2.19, "PBE0-D3(BJ)": 2.3, "r²SCAN-D4": 2.23, "B2GP-PLYP-D3(BJ)": 2.37, "CCSD(T)": 2.27}, {"member": "e⁻ + TeHBr → TeBr + H⁻", "ωB97M-V": 1.76, "PBE0-D3(BJ)": 1.89, "r²SCAN-D4": 1.81, "B2GP-PLYP-D3(BJ)": 1.94, "CCSD(T)": 1.83}], "agreement": {"margin": 0.05, "all methods": {"on_each_member's_sign": {"agree": 16, "disagree": 0, "too_close_to_tell": 1}, "on_each_pair's_order": {"agree": 117, "disagree": 8, "too_close_to_tell": 11}}, "PBE0-D3(BJ) against ωB97M-V": {"on_each_member's_sign": {"agree": 17, "disagree": 0}, "on_each_pair's_order": {"agree": 124, "disagree": 3, "too_close_to_tell": 9}, "mean_difference": 0.13, "mean_absolute_difference_as_percent_of_the_mean_size": 7.0, "mean_absolute_difference_in_changes_between_members_as_percent_of_their_mean_size": 13.6}, "r²SCAN-D4 against ωB97M-V": {"on_each_member's_sign": {"agree": 17, "disagree": 0}, "on_each_pair's_order": {"agree": 119, "disagree": 8, "too_close_to_tell": 9}, "mean_difference": 0.111, "mean_absolute_difference_as_percent_of_the_mean_size": 7.8, "mean_absolute_difference_in_changes_between_members_as_percent_of_their_mean_size": 21.6}, "B2GP-PLYP-D3(BJ) against ωB97M-V": {"on_each_member's_sign": {"agree": 17, "disagree": 0}, "on_each_pair's_order": {"agree": 127, "disagree": 2, "too_close_to_tell": 7}, "mean_difference": 0.162, "mean_absolute_difference_as_percent_of_the_mean_size": 10.1, "mean_absolute_difference_in_changes_between_members_as_percent_of_their_mean_size": 13.6}, "CCSD(T) against ωB97M-V": {"on_each_member's_sign": {"agree": 16, "disagree": 0, "too_close_to_tell": 1}, "on_each_pair's_order": {"agree": 127, "disagree": 0, "too_close_to_tell": 9}, "mean_difference": 0.0371, "mean_absolute_difference_as_percent_of_the_mean_size": 2.7, "mean_absolute_difference_in_changes_between_members_as_percent_of_their_mean_size": 6.4}}}, {"quantity": "the threshold at 0 K of dissociative ionisation, in eV", "methods_and_checks": ["A threshold is the least energy that an electron has to bring for the parts at rest, with no barrier or resonance calculated, and a negative one means that the step gives out energy. Single points in PySCF, in a triple-zeta basis with diffuse functions (quadruple zeta for CCSD(T)), on ωB97X-D3(BJ) structures, with a shared spin–orbit shift and, unless the value is vertical, zero-point energy. A member may never have been made. Each ion has the lowest form that any start reached. Other isomers weren't searched for, and may lie lower. The check that follows covers only the members that are marked as within it. On 16 measured thresholds of dissociative ionisation (of halomethanes, three hydrides and three carbonyls), ωB97M-V is off by a mean of 0.25 eV (2.1%), which passes the limit of 3% that was set beforehand, as do its trends."], "members": [{"member": "e⁻ + NiHBr → NiBr⁺ + H + 2 e⁻", "note": "The methods disagree on the spin of NiBr⁺: the singlet is lower in B2GP-PLYP-D3(BJ), by up to 0.05 eV. The relaxed NiBr⁺ is taken as the triplet in every method.", "ωB97M-V": 11.27, "PBE0-D3(BJ)": 11.15, "r²SCAN-D4": 11.2, "B2GP-PLYP-D3(BJ)": 11.34, "CCSD(T)": 11.37}, {"member": "e⁻ + ZnHBr → ZnBr⁺ + H + 2 e⁻", "ωB97M-V": 12.01, "PBE0-D3(BJ)": 11.91, "r²SCAN-D4": 12.16, "B2GP-PLYP-D3(BJ)": 11.89, "CCSD(T)": 12.01}, {"member": "e⁻ + BHBr → BBr⁺ + H + 2 e⁻", "ωB97M-V": 12.38, "PBE0-D3(BJ)": 12.4, "r²SCAN-D4": 12.37, "B2GP-PLYP-D3(BJ)": 12.32, "CCSD(T)": 12.38}, {"member": "e⁻ + AlHBr → AlBr⁺ + H + 2 e⁻", "ωB97M-V": 10.45, "PBE0-D3(BJ)": 10.5, "r²SCAN-D4": 10.56, "B2GP-PLYP-D3(BJ)": 10.43, "CCSD(T)": 10.57}, {"member": "e⁻ + GaHBr → GaBr⁺ + H + 2 e⁻", "ωB97M-V": 10.55, "PBE0-D3(BJ)": 10.51, "r²SCAN-D4": 10.69, "B2GP-PLYP-D3(BJ)": 10.46, "CCSD(T)": 10.59}, {"member": "e⁻ + InHBr → InBr⁺ + H + 2 e⁻", "ωB97M-V": 10.05, "PBE0-D3(BJ)": 9.95, "r²SCAN-D4": 10.11, "B2GP-PLYP-D3(BJ)": 9.89, "CCSD(T)": 10.02}, {"member": "e⁻ + CHBr → CBr⁺ + H + 2 e⁻", "note": "It's within the check. The methods disagree on the spin of CHBr: the triplet is lower in PBE0-D3(BJ), by up to 0.05 eV. The relaxed CHBr is taken as the singlet in every method. In the reference determinant of CCSD(T), CHBr is a mixture of spins (⟨S²⟩ is 0.43, against 0.00 for a pure singlet), which makes CCSD(T) less sure.", "ωB97M-V": 12.14, "PBE0-D3(BJ)": 12.21, "r²SCAN-D4": 12.35, "B2GP-PLYP-D3(BJ)": 12.04, "CCSD(T)": 12.0}, {"member": "e⁻ + SiHBr → SiBr⁺ + H + 2 e⁻", "ωB97M-V": 10.22, "PBE0-D3(BJ)": 10.31, "r²SCAN-D4": 10.36, "B2GP-PLYP-D3(BJ)": 10.21, "CCSD(T)": 10.34}, {"member": "e⁻ + GeHBr → GeBr⁺ + H + 2 e⁻", "ωB97M-V": 10.01, "PBE0-D3(BJ)": 10.0, "r²SCAN-D4": 10.09, "B2GP-PLYP-D3(BJ)": 9.94, "CCSD(T)": 10.08}, {"member": "e⁻ + SnHBr → SnBr⁺ + H + 2 e⁻", "ωB97M-V": 9.59, "PBE0-D3(BJ)": 9.52, "r²SCAN-D4": 9.6, "B2GP-PLYP-D3(BJ)": 9.45, "CCSD(T)": 9.59}, {"member": "e⁻ + NHBr → NBr⁺ + H + 2 e⁻", "note": "In the reference determinant of B2GP-PLYP-D3(BJ), NBr⁺ is a mixture of spins (⟨S²⟩ is 1.01, against 0.75 for a pure doublet), which makes B2GP-PLYP-D3(BJ) less sure.", "ωB97M-V": 13.91, "PBE0-D3(BJ)": 13.95, "r²SCAN-D4": 13.92, "B2GP-PLYP-D3(BJ)": 13.95, "CCSD(T)": 13.75}, {"member": "e⁻ + PHBr → PBr⁺ + H + 2 e⁻", "ωB97M-V": 11.95, "PBE0-D3(BJ)": 12.02, "r²SCAN-D4": 12.08, "B2GP-PLYP-D3(BJ)": 11.9, "CCSD(T)": 11.99}, {"member": "e⁻ + AsHBr → AsBr⁺ + H + 2 e⁻", "ωB97M-V": 11.45, "PBE0-D3(BJ)": 11.47, "r²SCAN-D4": 11.56, "B2GP-PLYP-D3(BJ)": 11.36, "CCSD(T)": 11.47}, {"member": "e⁻ + SbHBr → SbBr⁺ + H + 2 e⁻", "ωB97M-V": 10.73, "PBE0-D3(BJ)": 10.69, "r²SCAN-D4": 10.77, "B2GP-PLYP-D3(BJ)": 10.59, "CCSD(T)": 10.7}, {"member": "e⁻ + SeHBr → SeBr⁺ + H + 2 e⁻", "ωB97M-V": 12.08, "PBE0-D3(BJ)": 11.95, "r²SCAN-D4": 11.92, "B2GP-PLYP-D3(BJ)": 11.93, "CCSD(T)": 12.11}, {"member": "e⁻ + TeHBr → TeBr⁺ + H + 2 e⁻", "ωB97M-V": 11.24, "PBE0-D3(BJ)": 11.12, "r²SCAN-D4": 11.08, "B2GP-PLYP-D3(BJ)": 11.08, "CCSD(T)": 11.23}], "agreement": {"margin": 0.05, "all methods": {"on_each_member's_sign": {"agree": 16, "disagree": 0}, "on_each_pair's_order": {"agree": 109, "disagree": 4, "too_close_to_tell": 7}}, "PBE0-D3(BJ) against ωB97M-V": {"on_each_member's_sign": {"agree": 16, "disagree": 0}, "on_each_pair's_order": {"agree": 114, "disagree": 2, "too_close_to_tell": 4}, "mean_difference": -0.0231, "mean_absolute_difference_as_percent_of_the_mean_size": 0.6, "mean_absolute_difference_in_changes_between_members_as_percent_of_their_mean_size": 7.0}, "r²SCAN-D4 against ωB97M-V": {"on_each_member's_sign": {"agree": 16, "disagree": 0}, "on_each_pair's_order": {"agree": 115, "disagree": 2, "too_close_to_tell": 3}, "mean_difference": 0.0494, "mean_absolute_difference_as_percent_of_the_mean_size": 0.9, "mean_absolute_difference_in_changes_between_members_as_percent_of_their_mean_size": 9.5}, "B2GP-PLYP-D3(BJ) against ωB97M-V": {"on_each_member's_sign": {"agree": 16, "disagree": 0}, "on_each_pair's_order": {"agree": 113, "disagree": 0, "too_close_to_tell": 7}, "mean_difference": -0.0781, "mean_absolute_difference_as_percent_of_the_mean_size": 0.8, "mean_absolute_difference_in_changes_between_members_as_percent_of_their_mean_size": 6.2}, "CCSD(T) against ωB97M-V": {"on_each_member's_sign": {"agree": 16, "disagree": 0}, "on_each_pair's_order": {"agree": 113, "disagree": 1, "too_close_to_tell": 6}, "mean_difference": 0.0106, "mean_absolute_difference_as_percent_of_the_mean_size": 0.5, "mean_absolute_difference_in_changes_between_members_as_percent_of_their_mean_size": 6.8}}}, {"quantity": "the threshold at 0 K of dissociative attachment, with the electron on what remains, in eV", "methods_and_checks": ["A threshold is the least energy that an electron has to bring for the parts at rest, with no barrier or resonance calculated, and a negative one means that the step gives out energy. Single points in PySCF, in a triple-zeta basis with diffuse functions (quadruple zeta for CCSD(T)), on ωB97X-D3(BJ) structures, with a shared spin–orbit shift and, unless the value is vertical, zero-point energy. A member may never have been made. Each ion has the lowest form that any start reached. Other isomers weren't searched for, and may lie lower. Thresholds of attachment aren't checked against measurements."], "members": [{"member": "e⁻ + NiHBr → NiBr⁻ + H", "note": "The methods disagree on the spin of NiBr⁻: the singlet is lower in B2GP-PLYP-D3(BJ), by up to 0.55 eV. The relaxed NiBr⁻ is taken as the triplet in every method. In B2GP-PLYP-D3(BJ), NiBr⁻ slid away from the electronic state that it started in.", "ωB97M-V": 0.91, "PBE0-D3(BJ)": 0.87, "r²SCAN-D4": 0.99, "B2GP-PLYP-D3(BJ)": 1.16, "CCSD(T)": 0.97}, {"member": "e⁻ + ZnHBr → ZnBr⁻ + H", "ωB97M-V": 1.13, "PBE0-D3(BJ)": 1.04, "r²SCAN-D4": 1.15, "B2GP-PLYP-D3(BJ)": 1.04, "CCSD(T)": 1.13}, {"member": "e⁻ + BHBr → BBr⁻ + H", "ωB97M-V": 2.55, "PBE0-D3(BJ)": 2.57, "r²SCAN-D4": 2.63, "B2GP-PLYP-D3(BJ)": 2.64, "CCSD(T)": 2.5}, {"member": "e⁻ + AlHBr → AlBr⁻ + H", "ωB97M-V": 1.22, "PBE0-D3(BJ)": 1.16, "r²SCAN-D4": 1.31, "B2GP-PLYP-D3(BJ)": 1.25, "CCSD(T)": 1.22}, {"member": "e⁻ + GaHBr → GaBr⁻ + H", "ωB97M-V": 0.67, "PBE0-D3(BJ)": 0.61, "r²SCAN-D4": 0.71, "B2GP-PLYP-D3(BJ)": 0.65, "CCSD(T)": 0.65}, {"member": "e⁻ + InHBr → InBr⁻ + H", "ωB97M-V": 0.31, "PBE0-D3(BJ)": 0.21, "r²SCAN-D4": 0.3, "B2GP-PLYP-D3(BJ)": 0.16, "CCSD(T)": 0.21}, {"member": "e⁻ + CHBr → CBr⁻ + H", "note": "The methods disagree on the spin of CHBr: the triplet is lower in PBE0-D3(BJ), by up to 0.05 eV. The relaxed CHBr is taken as the singlet in every method. In the reference determinant of CCSD(T), CHBr is a mixture of spins (⟨S²⟩ is 0.43, against 0.00 for a pure singlet), which makes CCSD(T) less sure.", "ωB97M-V": 1.99, "PBE0-D3(BJ)": 1.74, "r²SCAN-D4": 1.79, "B2GP-PLYP-D3(BJ)": 1.86, "CCSD(T)": 1.92}, {"member": "e⁻ + SiHBr → SiBr⁻ + H", "ωB97M-V": 1.88, "PBE0-D3(BJ)": 1.5, "r²SCAN-D4": 1.46, "B2GP-PLYP-D3(BJ)": 1.69, "CCSD(T)": 1.72}, {"member": "e⁻ + GeHBr → GeBr⁻ + H", "ωB97M-V": 1.43, "PBE0-D3(BJ)": 1.25, "r²SCAN-D4": 1.22, "B2GP-PLYP-D3(BJ)": 1.36, "CCSD(T)": 1.38}, {"member": "e⁻ + SnHBr → SnBr⁻ + H", "ωB97M-V": 1.12, "PBE0-D3(BJ)": 0.97, "r²SCAN-D4": 0.94, "B2GP-PLYP-D3(BJ)": 1.04, "CCSD(T)": 1.06}, {"member": "e⁻ + NHBr → NBr⁻ (as loosely held pieces) + H", "note": "NBr⁻ has 1 stretched or broken N–Br bond (2.95 Å). Without the long bond, its pieces are N (Hirshfeld charge -0.15) and Br (Hirshfeld charge -0.85). So this value isn't comparable with an intact ion's.", "ωB97M-V": 2.18, "PBE0-D3(BJ)": 2.25, "r²SCAN-D4": 2.15, "B2GP-PLYP-D3(BJ)": 2.06, "CCSD(T)": 2.08}, {"member": "e⁻ + PHBr → PBr⁻ + H", "ωB97M-V": 1.78, "PBE0-D3(BJ)": 1.76, "r²SCAN-D4": 1.81, "B2GP-PLYP-D3(BJ)": 1.76, "CCSD(T)": 1.75}, {"member": "e⁻ + AsHBr → AsBr⁻ + H", "ωB97M-V": 1.35, "PBE0-D3(BJ)": 1.36, "r²SCAN-D4": 1.42, "B2GP-PLYP-D3(BJ)": 1.34, "CCSD(T)": 1.34}, {"member": "e⁻ + SbHBr → SbBr⁻ + H", "ωB97M-V": 0.89, "PBE0-D3(BJ)": 0.89, "r²SCAN-D4": 0.96, "B2GP-PLYP-D3(BJ)": 0.89, "CCSD(T)": 0.88}, {"member": "e⁻ + SeHBr → SeBr⁻ + H", "ωB97M-V": 0.54, "PBE0-D3(BJ)": 0.54, "r²SCAN-D4": 0.56, "B2GP-PLYP-D3(BJ)": 0.49, "CCSD(T)": 0.53}, {"member": "e⁻ + TeHBr → TeBr⁻ + H", "ωB97M-V": 0.2, "PBE0-D3(BJ)": 0.2, "r²SCAN-D4": 0.23, "B2GP-PLYP-D3(BJ)": 0.17, "CCSD(T)": 0.2}], "agreement": {"margin": 0.05, "all methods": {"on_each_member's_sign": {"agree": 16, "disagree": 0}, "on_each_pair's_order": {"agree": 109, "disagree": 5, "too_close_to_tell": 6}}, "PBE0-D3(BJ) against ωB97M-V": {"on_each_member's_sign": {"agree": 16, "disagree": 0}, "on_each_pair's_order": {"agree": 114, "disagree": 2, "too_close_to_tell": 4}, "mean_difference": -0.0769, "mean_absolute_difference_as_percent_of_the_mean_size": 7.1, "mean_absolute_difference_in_changes_between_members_as_percent_of_their_mean_size": 15.6}, "r²SCAN-D4 against ωB97M-V": {"on_each_member's_sign": {"agree": 16, "disagree": 0}, "on_each_pair's_order": {"agree": 111, "disagree": 3, "too_close_to_tell": 6}, "mean_difference": -0.0325, "mean_absolute_difference_as_percent_of_the_mean_size": 7.8, "mean_absolute_difference_in_changes_between_members_as_percent_of_their_mean_size": 18.5}, "B2GP-PLYP-D3(BJ) against ωB97M-V": {"on_each_member's_sign": {"agree": 16, "disagree": 0}, "on_each_pair's_order": {"agree": 113, "disagree": 3, "too_close_to_tell": 4}, "mean_difference": -0.0369, "mean_absolute_difference_as_percent_of_the_mean_size": 6.6, "mean_absolute_difference_in_changes_between_members_as_percent_of_their_mean_size": 14.2}, "CCSD(T) against ωB97M-V": {"on_each_member's_sign": {"agree": 16, "disagree": 0}, "on_each_pair's_order": {"agree": 115, "disagree": 0, "too_close_to_tell": 5}, "mean_difference": -0.0381, "mean_absolute_difference_as_percent_of_the_mean_size": 3.6, "mean_absolute_difference_in_changes_between_members_as_percent_of_their_mean_size": 7.3}}}]}